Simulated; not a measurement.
{"material": "amorphous C₈₃N₉Si₈ at 2.609 g/cm³", "family": "covalent amorphous films", "design": {"base": "C", "second": "N", "second_percent": 9, "third": "Si", "third_percent": 8, "fourth": null, "fourth_percent": 0, "packing": 78}, "nominal_atomic_percent": {"C": 83.0, "N": 9.0, "Si": 8.0}, "method": "One cell of this glass, which learned potentials quenched from the melt and DFT then relaxed. One cell's values scatter about the glass's. Springs hindered gas molecules from forming while it was hot, and where there is Si they also hinder any O from bonding to C or H. The density is an input. So fast a quench leaves far more dangling bonds than a real film has, and the composition may really crystallise or unmix. VASP then calculated the cells in r²SCAN+rVV10 at one k-point, without spin. A cell counts as relaxed if no force is over 0.15 eV/Å. A learned potential proposes how the ions follow a strain or a field, and directions in which it slides are pinned. That can leave one cell's modulus a fifth too high. The moduli are Voigt's averages, an upper bound. Neighbours are counted within 0.4 Å of the sum of their covalent radii but not across four-membered rings, and their means are over the atoms other than hydrogen. The mean bond length averages each kind of bond's median, and leaves out bonds to hydrogen. The formation energy is from the elements' crystals and molecules, whose runs had their own cutoff and k-meshes, with no correction. The electrons' responses are plain r²SCAN's. The spectrum is of independent electrons on a finer mesh, with the empty bands raised by HSE06's shift. The index is at 633 nm, from ε∞ in a finite field, with that spectrum's dispersion. A defect's absorption can pull a cell's index below √ε∞.", "check_against_measurements": {"summary": "Against measurements on deposited films, at their measured densities, this method's mean error, and its root-mean-square error in a change, were: Young's modulus 15% high and 31% (9 cases, and 4 with no value); index 31% high and 76% (10 cases, and 7 with no value); dielectric constant κ 4% low and 23% (13 cases, and 1 with no value). Over amorphous materials of all sorts, they were 1% high and 2% for 50 bond lengths, and 1% high and 13% for 53 coordination numbers. The index did no better than predicting no change. No formation energy or thermal conductivity was compared.", "properties": {"Young's modulus": {"bar": "missed, with an error in a change of 31%, against a bar of 22% and 143% for predicting no change", "least_change_taken_as_resolved": "37%"}, "dielectric constant κ": {"bar": "missed, with an error in a change of 23%, against a bar of 15% and 40% for predicting no change", "least_change_taken_as_resolved": "27%"}, "mean bond length": {"bar": "missed, with an error in a change of 2.7% among films, against a bar of 2% and 22% for predicting no change", "least_change_taken_as_resolved": "4%"}, "mean coordination number": {"bar": "missed, with an error in a change of 13% (15% among films), against a bar of 10% and 69% for predicting no change", "least_change_taken_as_resolved": "17%"}}, "failed": {"refractive index": "an error in a change of 76%, against a bar of 3.5% and 18% for predicting no change"}}, "atoms_in_the_cell": {"C": 81, "N": 8, "Si": 8}, "density_g_per_cm3": 2.609, "youngs_modulus_gpa": 357.866, "mean_coordination": 3.278, "mean_bond_length_angstrom": 1.528, "formation_energy_ev_per_atom": 0.415, "pressure_gpa": -0.58, "bulk_modulus_gpa": 222.443, "shear_modulus_gpa": 145.254, "hse06_gap_between_levels_at_gamma_ev": 0.527, "failures": ["It gave no response to a field. The electrons didn't reach self-consistency."], "structure_from_the_learned_potential": {"cubic_cell_side_angstrom": 9.411, "positions_angstrom": {"C": [[3.555, 0.529, 9.254], [8.084, 0.621, 8.256], [0.821, 6.474, 2.515], [3.389, 5.94, 6.997], [6.121, 6.316, 3.226], [6.45, 4.009, 5.933], [3.399, 1.321, 4.455], [2.27, 2.104, 4.532], [3.288, 2.439, 7.385], [8.459, 5.326, 5.904], [5.554, 3.329, 6.797], [5.198, 7.381, 6.887], [3.624, 6.406, 5.39], [0.487, 7.939, 2.667], [5.334, 1.964, 8.72], [4.463, 5.109, 4.734], [0.402, 7.187, 6.602], [3.22, 6.608, 1.063], [1.204, 0.166, 0.629], [1.347, 0.97, 7.191], [7.444, 3.036, 8.597], [8.461, 1.52, 6.069], [4.636, 5.615, 3.139], [8.387, 7.82, 3.222], [4.482, 6.41, 7.668], [5.988, 0.055, 5.209], [9.198, 1.971, 3.964], [7.223, 5.189, 0.626], [2.008, 5.794, 3.256], [1.095, 3.604, 2.513], [0.224, 8.795, 1.361], [4.138, 3.243, 6.472], [3.367, 6.382, 2.723], [2.574, 3.541, 4.448], [1.599, 9.17, 7.866], [9.385, 5.73, 1.754], [0.535, 0.902, 5.946], [8.853, 3.018, 6.459], [7.873, 6.156, 4.953], [7.268, 7.005, 2.398], [1.231, 7.804, 7.536], [3.97, 1.585, 8.368], [4.674, 8.785, 5.004], [7.971, 6.039, 1.45], [8.01, 1.414, 4.638], [7.718, 9.027, 9.164], [6.666, 5.788, 4.345], [0.188, 5.754, 6.6], [0.679, 9.069, 5.229], [2.198, 5.477, 7.914], [9.3, 2.807, 2.867], [7.867, 4.091, 9.391], [2.658, 6.788, 4.191], [4.569, 7.548, 5.648], [6.623, 0.375, 2.786], [6.62, 8.272, 8.723], [6.175, 8.267, 7.37], [7.469, 8.551, 2.308], [6.642, 9.236, 6.459], [9.291, 7.923, 5.508], [6.091, 2.833, 7.989], [1.885, 4.322, 3.512], [7.668, 0.656, 6.941], [2.341, 9.055, 9.233], [3.69, 3.915, 5.237], [1.829, 2.344, 7.301], [8.394, 1.918, 8.777], [0.018, 2.278, 0.197], [0.655, 4.472, 1.295], [8.419, 7.382, 4.611], [9.025, 3.579, 0.73], [0.822, 3.39, 6.949], [1.043, 4.812, 7.178], [1.138, 1.575, 0.602], [0.915, 1.698, 4.741], [7.934, 4.028, 6.109], [8.288, 8.886, 1.104], [5.872, 4.92, 5.094], [6.865, 0.72, 4.248], [2.499, 7.535, 0.077], [1.87, 6.916, 8.42]], "N": [[3.432, 9.347, 4.572], [5.571, 2.916, 2.547], [8.315, 2.979, 1.984], [5.89, 1.374, 0.402], [5.807, 5.179, 0.62], [3.444, 3.778, 0.943], [5.15, 0.197, 2.547], [5.675, 7.917, 0.297]], "Si": [[1.904, 8.454, 4.107], [6.824, 1.993, 1.779], [2.572, 2.369, 1.51], [4.969, 9.403, 0.849], [4.891, 4.287, 1.801], [4.346, 1.717, 2.931], [4.813, 6.479, 0.07], [2.371, 4.968, 0.372]]}}, "structure_relaxed_by_dft": {"cubic_cell_side_angstrom": 9.411, "positions_angstrom": {"C": [[3.508, 0.635, 9.375], [8.12, 0.596, 8.251], [0.809, 6.517, 2.49], [3.388, 5.916, 7.005], [6.125, 6.318, 3.21], [6.468, 4.031, 5.909], [3.355, 1.322, 4.419], [2.236, 2.117, 4.536], [3.347, 2.42, 7.359], [8.471, 5.34, 5.904], [5.582, 3.312, 6.762], [5.211, 7.352, 6.874], [3.604, 6.42, 5.379], [0.476, 7.959, 2.672], [5.384, 1.921, 8.654], [4.459, 5.124, 4.707], [0.417, 7.191, 6.614], [3.223, 6.56, 1.066], [1.197, 0.181, 0.675], [1.343, 0.984, 7.199], [7.473, 3.037, 8.568], [8.435, 1.537, 6.087], [4.618, 5.603, 3.143], [8.382, 7.84, 3.223], [4.494, 6.373, 7.653], [5.979, 0.045, 5.217], [9.152, 1.995, 3.981], [7.215, 5.194, 0.608], [1.999, 5.821, 3.239], [0.907, 3.774, 2.645], [0.207, 8.816, 1.372], [4.175, 3.219, 6.443], [3.347, 6.374, 2.714], [2.549, 3.555, 4.452], [1.627, 9.165, 7.872], [9.363, 5.786, 1.723], [0.508, 0.915, 5.961], [8.859, 3.026, 6.487], [7.892, 6.169, 4.943], [7.242, 7.029, 2.382], [1.257, 7.816, 7.548], [4.046, 1.573, 8.303], [4.678, 8.789, 5.001], [7.948, 6.07, 1.419], [7.961, 1.467, 4.658], [7.727, 8.992, 9.152], [6.675, 5.809, 4.338], [0.193, 5.757, 6.619], [0.672, 9.102, 5.259], [2.192, 5.47, 7.941], [9.256, 2.846, 2.906], [7.862, 4.086, 9.377], [2.652, 6.796, 4.192], [4.553, 7.554, 5.65], [6.62, 0.371, 2.803], [6.637, 8.249, 8.716], [6.194, 8.225, 7.353], [7.457, 8.562, 2.315], [6.651, 9.202, 6.454], [9.304, 7.932, 5.525], [6.145, 2.812, 7.937], [1.834, 4.353, 3.513], [7.673, 0.636, 6.943], [2.331, 9.059, 9.267], [3.683, 3.917, 5.196], [1.858, 2.326, 7.285], [8.441, 1.904, 8.776], [0.027, 2.286, 0.232], [0.602, 4.497, 1.336], [8.448, 7.393, 4.609], [8.988, 3.574, 0.772], [0.838, 3.389, 6.958], [1.047, 4.802, 7.203], [1.155, 1.597, 0.68], [0.881, 1.697, 4.75], [7.946, 4.041, 6.104], [8.277, 8.892, 1.107], [5.878, 4.944, 5.087], [6.846, 0.746, 4.261], [2.482, 7.517, 0.11], [1.87, 6.913, 8.451]], "N": [[3.411, 9.354, 4.562], [5.559, 2.904, 2.598], [8.263, 2.999, 1.985], [5.929, 1.377, 0.391], [5.795, 5.149, 0.641], [3.444, 3.704, 0.951], [5.154, 0.176, 2.556], [5.662, 7.912, 0.273]], "Si": [[1.893, 8.467, 4.121], [6.806, 1.998, 1.802], [2.89, 2.06, 1.153], [4.995, 9.398, 0.845], [4.874, 4.259, 1.825], [4.332, 1.695, 2.931], [4.819, 6.445, 0.067], [2.353, 4.907, 0.401]]}}, "run_times": ["melt and quenches on learned NEPs in LAMMPS, and an anneal on PET-MAD-S 1.6, 6 runs (97 to 104 atoms): 2,959 to 5,790 s each on 4 vCPUs (AMD EPYC, Intel Xeon).", "r²SCAN+rVV10 relaxation in VASP, 5 runs (97 to 103 atoms): 357 to 554 s each on 16 vCPUs (AMD EPYC, Intel Xeon).", "a step, with no result, 3 runs: 27 to 2,433 s each on 16 vCPUs (AMD EPYC, Intel Xeon).", "r²SCAN+rVV10 elastic constants in VASP, 5 runs (97 to 103 atoms): 531 to 847 s each on 16 vCPUs (AMD EPYC, Intel Xeon).", "HSE06 levels in VASP, 3 runs (97 to 103 atoms): 60 to 75 s each on 16 vCPUs (AMD EPYC).", "r²SCAN optical spectrum in VASP, 3 runs (97 to 103 atoms): 284 to 364 s each on 16 vCPUs (AMD EPYC, Intel Xeon)."]}